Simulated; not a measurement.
{"formula": "Li2PbGeS4", "space_group": "I-42m", "property": "an insulator's quasiparticle gap, as photoemission measures it", "method": {"name": "G₀W₀, starting from the crystal as relaxed in r²SCAN", "program": "dft", "settings": {"start": "HSE06"}, "as_run": ["G₀W₀ from HSE06, by the DFT code, on the structure that r²SCAN relaxed in the DFT code, with the screening's full dependence on frequency and without spin–orbit coupling or phonons."], "by_quantity": ["band gap, least direct gap: G₀W₀ from HSE06"], "in_general": "One step of many-body perturbation theory corrects a starting functional's band edges for screened exchange and correlation. Excitons, phonons and spin–orbit coupling, which usually lower absorption edges, are left out. Started from r²SCAN it averaged 0.1 eV above 24 simple solids' measured gaps, and started from HSE06 0.3, scattering by 0.2. From r²SCAN, shallow filled d levels left gaps too narrow, by 1.4 eV in CuCl and 0.5 in ZnO, probably partly because our basis is incomplete. The DFT code calculates the quasiparticle levels. Our own scripts extrapolate them in plane waves and k-points, interpolate the corrections onto the crystal's denser bands, and for heavy atoms may estimate spin–orbit coupling from its effect in r²SCAN."}, "notes": ["G₀W₀ from HSE06, by the DFT code, on the structure that r²SCAN relaxed in the DFT code, with the screening's full dependence on frequency and without spin–orbit coupling or phonons."], "caution": "Some of these results are doubtful; see the notes after them.", "structure": {"cell": {"a": 6.523, "c": 7.871}, "sites": [["Li", "4d", 0, 0.5, 0.25], ["Pb", "2a", 0, 0, 0], ["Ge", "2b", 0, 0, 0.5], ["S", "8i", 0.197, 0.197, 0.3388]], "relaxed_in": "r²SCAN", "starting_structure": "a measured one from the Crystallography Open Database"}, "values": {"band_gap_by_G₀W₀_from_HSE06_in_eV": 3.67, "least_direct_gap_by_G₀W₀_from_HSE06_in_eV": 3.73, "excess_of_the_least_direct_gap_over_the_band_gap_by_G₀W₀_from_HSE06_in_eV": 0.06}, "notes_on_the_results": {"notes": ["Band gap by G₀W₀: 3.67 eV, indirect, from the zone-boundary point k = (0.5, 0, 0.5) to a point near k = (0.67, 0, 0.16). The least direct gap is 3.73 eV, at a point near k = (0.65, 0, 0.21). Other k-points, in another valley or along a flat band, lie so near an edge in energy that whether the gap is direct is too close to tell. Taken at face value, the valence band is 0.05 eV lower at a point near k = (0.67, 0, 0.22) than at the zone-boundary point k = (0.5, 0, 0.5), and the conduction band is 0.01 eV higher at a point near k = (0.29, 0.29, 0.57) than at a point near k = (0.67, 0, 0.16). In r²SCAN the conduction-band bottom is at a point near k = (0.29, 0.29, 0.57), where G₀W₀'s band is too near its own bottom to tell which is lower. Here k is in the reciprocal axes of the conventional cell.", "In HSE06, G₀W₀'s two edge states lie 3.10 eV apart. With bare exact exchange in place of HSE06's exchange and correlation they would lie 8.6 eV apart, so screening takes back 4.9 eV. The quasiparticles' weights Z are 0.78 at the top and 0.81 at the bottom.", "Convergence: 32 k-points, with the screening and the empty bands cut off at 100 eV, give an unconverged 3.48 eV. Extrapolating the mesh, from 16 and 32 points, changes that by +0.04 eV. Extrapolating the basis, by runs with harder PAW files and cutoffs of up to 260 eV on a coarser mesh, from r²SCAN, and by a remainder that is fitted to higher cutoffs in small cells, changes it by +0.15 eV. An edge lies between the mesh's points, where the correction is interpolated. The numerical error is about ±0.09 eV, mostly from the basis.", "Spin–orbit coupling narrows r²SCAN's gap by 0.89 eV."], "on_the_method": {"caveats": ["An edge lies between the mesh's points, where the correction is interpolated. The numerical error is about ±0.09 eV, mostly from the basis."], "uncertainty_of_the_calculation": {"band gap": "0.09 eV"}}}, "run_times": {"this_calculation": ["G₀W₀@HSE06 quasiparticle energies with their ground state, 2 runs (8 atoms, 409 bands, 100 eV screening cutoff): 5.1 min (16 k-points) and 9.7 min (32 k-points) on 4 vCPUs (Intel Xeon).", "G₀W₀@r²SCAN quasiparticle energies with their ground state, 4 runs (8 atoms, 4 k-points): from 22 s (409 bands, 100 eV screening cutoff) to 12 min (1,627 bands, 260 eV screening cutoff) on 4 vCPUs (Intel Xeon), summing to 16 min.", "r²SCAN single point with band energies, 2 runs (8 atoms, 75 k-points): 7 s (bands at 5 k-points) and 7 s (bands at 4 k-points) on 4 vCPUs (Intel Xeon).", "r²SCAN+SOC single point with band energies (8 atoms, 75 k-points, with a search for the band edges over many further k-points): 22 s on 16 vCPUs (AMD EPYC).", "Together these used 2.2 vCPU-hours."]}}